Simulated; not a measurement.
{"formula": "LiVS2", "space_group": "P-3m1", "property": "altermagnetism and spin splitting", "method": {"name": "r²SCAN", "program": "dft", "known_error": "Its classing of a given order agreed with a second analysis for all 137 antiferromagnets in our tests, so it is as sure as the calculated order and structure."}, "notes": ["The remaining notes are on the crystal's structure and ground state.", "r²SCAN can give a metal moments that are too large, or that the real one lacks, and can choose the wrong order."], "caution": "The crystal's structure or ground state is in some doubt; see the notes after the results.", "values": {"is_altermagnet": false, "largest_spin_moment_within_a_sphere_μB": 1.62}, "structure": {"cell": {"a": 3.454, "c": 6.105}, "sites": [["Li", "1a", 0, 0, 0], ["V", "1b", 0, 0, 0.5], ["S", "2d", "1/3", "2/3", 0.2693]], "relaxed_in": "r²SCAN", "starting_structure": "a measured one from the Crystallography Open Database"}, "ground_state": {"method": "r²SCAN", "program": "dft", "energy_above_hull_meV_per_atom": 0, "magnetic_order": "antiferromagnetic", "kind_of_order_is_decided_in_this_method": false}, "notes_on_the_results": {"notes": ["In the calculated order, spins are opposed in 2/3 of the V–V pairs at 3.45 Å. The real crystal's pattern can be another.", "It isn't an altermagnet, since a translation takes one spin's atoms to the other's, which makes the two spins' bands the same at every k-point. None of the orders that were searched is one.", "The remaining notes are on the crystal's structure and ground state.", "The magnetic order is undecided, since the states that were compared may fill their orbitals differently.", "In its magnetic order, a distortion strains the crystal by up to 1.0%, which is averaged out in the structure that is given.", "The ground state's bands, in r²SCAN, touch or overlap only slightly, and that functional can close a real gap."]}}